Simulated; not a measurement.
{"formula": "Y2Zn6Al", "space_group": "C2/m", "property": "relaxed structure and formation energy", "method": {"name": "r²SCAN", "program": "dft", "known_error": "On alloys and other crystals with few anions or none in our tests, it missed measured formation enthalpies by 0.05 eV per atom and volumes by 1.5% on average. Its competing phases and elements may have used any of our builds. Put on one zero, their energies agreed within 0.13 meV per atom in nine of ten, but about one magnetic run in fifty ended in another state."}, "notes": ["A learned potential took the relaxation's first steps, and DFT finished it. No distortion of lower symmetry was looked for, except any that an order of spins or orbitals brings, so the crystal may be unstable against one.", "The hull is built from a list of measured and predicted phases of these elements, in the same method. Most of those were relaxed by a learned potential and then loosely by DFT, which in a few left the potential's cell as it was.", "In our tests the cohesive energies of 22 transition metals missed by 0.4 eV per atom on average, and a compound carries its elements' errors in proportion.", "The states at the Fermi level are averaged over about 0.1 eV.", "A label such as Zn1 counts that element's sites, in the structure's order.", "The formation energy is relative to hcp Y (ferromagnetic in r²SCAN, unlike the real metal; the moments lower that metal by about 40 meV per Y atom), hcp Zn and fcc Al.", "Our list of phases has no other structure of this formula, so none was compared."], "values": {"formation_energy_eV_per_atom": -0.368, "energy_above_hull_meV_per_atom": 46, "cohesive_energy_eV_per_atom": 2.66, "band_gap_eV": 0.0, "states_at_fermi_level_per_eV_per_atom": 0.43, "unenhanced_sommerfeld_coefficient_mJ_per_K2_per_mol_of_atoms": 1.01, "density_g_per_cm3": 6.19, "volume_Å3_per_atom": 17.79, "magnetic_order": "none", "dimensions_of_bonding": 3, "is_polar": false, "nearest_neighbours_Å": {"Zn–Zn": 2.51, "Zn–Al": 2.54, "Y–Zn": 2.99}, "neighbours": {"Y": "12 Zn at 2.99 to 3.63 Å, 3 Al (1 at 3.21 and 2 at 3.43 Å) and 3 Y (1 at 3.57 and 2 at 3.68 Å)", "Zn1": "6 Zn (2 at 2.51, 2 at 2.59 and 2 at 2.94 Å), 1 Al at 2.54 Å and 3 Y (1 at 3.08 and 2 at 3.12 Å)", "Zn2": "7 Zn at 2.51 to 3.19 Å, 1 Al at 2.71 Å and 4 Y at 2.99 to 3.27 Å", "Al": "6 Zn (2 at 2.54 and 4 at 2.71 Å) and 6 Y (2 at 3.21 and 4 at 3.43 Å) [icosahedron]"}, "lowest_mixture_of_other_formulas": [{"formula": "Y3Zn11", "space_group": "Immm", "share_of_atoms": 0.389, "formation_energy_eV_per_atom": -0.381, "structure_is_from": "the Materials Project"}, {"formula": "YZn3", "space_group": "Pnma", "share_of_atoms": 0.333, "formation_energy_eV_per_atom": -0.407, "structure_is_from": "the Materials Project"}, {"formula": "YZn2Al2", "space_group": "I4/mmm", "share_of_atoms": 0.278, "formation_energy_eV_per_atom": -0.467, "structure_is_by_analogy": true}], "energy_above_that_mixture_meV_per_atom": 46}, "structure": {"cell": {"a": 9.381, "b": 5.846, "c": 5.857, "beta": 85.54}, "sites": [["Y", "4i", 0.3379, 0, 0.8592], ["Zn", "4i", 0.1638, 0, 0.3263], ["Zn", "8j", 0.101, 0.2718, 0.6495], ["Al", "2a", 0, 0, 0]], "relaxed_in": "r²SCAN", "before_relaxation": {"source": "a calculated one from the Alexandria database", "space_group": "C2/m", "cell": {"a": 10.033, "b": 5.603, "c": 5.872, "beta": 91.33}, "sites": [["Y", "4i", 0.3331, 0, 0.8594], ["Zn", "4i", 0.1818, 0, 0.3448], ["Zn", "8j", 0.0866, 0.2654, 0.6634], ["Al", "2a", 0, 0, 0]]}}, "notes_on_the_results": {"notes": ["No lower state came from starting with parallel or opposed spins."]}, "run_times": {"relaxation_and_ground_state": ["The learned potential PET-MAD, first guess at the structure, which DFT may not use (9 atoms): 12 s on 4 vCPUs (Intel Xeon).", "r²SCAN single point, 8 runs (9 atoms): from 9 s (200 k-points, light settings) to 26 s (200 k-points, spin-polarised, light settings) on 4 vCPUs (AMD EPYC), summing to 2.1 min.", "r²SCAN single point, 4 runs (18 atoms, 120 k-points, spin-polarised, light settings): 10 to 14 s each on 16 vCPUs (AMD EPYC), summing to 49 s.", "r²SCAN relaxation, 2 runs (9 atoms): 16 s (240 k-points, 8 steps) and 28 s (560 k-points, 13 steps) on 16 vCPUs (AMD EPYC).", "r²SCAN single point with band energies (9 atoms, 300 k-points, bands at 398 k-points): 12 s on 16 vCPUs (AMD EPYC).", "Together these used 37 vCPU-minutes."]}}